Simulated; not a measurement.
{"material": "monolayer WS₂ on Ag(110)", "family": "contacts to monolayer semiconductors", "design": {"channel": "WS2", "contact": "Ag", "face": "(110)"}, "system": "monolayer WS₂ on Ag(110)", "channel": "WS₂", "contact": "Ag", "contact_structure": "fcc", "contact_face": "(110)", "method": "One unstrained sheet on a slab of the contact, relaxed in r²SCAN+rVV10 by our DFT code, with 0.1 eV of Gaussian smearing, from a structure that the learned potential PET-MAD had chosen and relaxed. The Fermi level and the electrostatic potential are from r²SCAN+rVV10 single points in our DFT code. The work of separation is from r²SCAN+rVV10 single points on the whole and its two parts, in our DFT code. The free sheet's HSE06 band edges, from our DFT code, with corrections for spin–orbit coupling and the k-mesh from r²SCAN+rVV10 in VASP 6.6.1 (our patched build), are placed by the electrostatic potential at the sheet's innermost atoms. The values are the cells' weighted mean. The sheet can shift the work function even of this contact's underside, so that is taken from a single point on each bare slab, with the contact's atoms left in place, in r²SCAN+rVV10 in our DFT code. The change in the vacuum level is counted from that bare underside too, so it includes any change that the sheet makes by moving the contact's top atoms.", "check_against_measurements": {"summary": "Against published spectra of 18 monolayers on clean conductors (such as those of Bruix et al.), hole barriers were 0.20 eV off (root mean square, and 0.64 at worst), and the change from one channel to another 0.13 eV off, while three monolayer transistors' electron barriers (Xing et al. and Liu et al.) were 0.16 to 0.63 eV under the calculated ones. The change from one contact to another is much less sure: in those spectra it was 0.23 eV off, no better than predicting no change (0.20), and in devices, mostly of thicker flakes that were calculated as one sheet, it was 0.34 eV off against 0.42, a gain that rests on one laboratory's series, with only 5 of 14 large calculated changes measured at half their size or more. One more measured contact gave no result, as its relaxation didn't settle. A later comparison, with one spectrum each of MoSSe, WSSe, PtTe₂, phosphorene, arsenene and PbI₂ (such as that of Sakano et al.), was worse: their hole barriers were 0.38 eV off (0.73 for phosphorene), and a change of channel 0.41 eV, against 0.73 for predicting none. Beyond those, only the dichalcogenides of Mo and W, PtSe₂, InSe and GaSe were compared. The other properties, the metallic compounds and most of the other contacts weren't.", "properties": {"electron barrier": {"bar": "missed, with an error of 0.23 eV in a change of contact in spectra, against 0.20 for predicting no change, though it met the bar in devices and, over all the spectra, for a change of channel", "least_change_taken_as_resolved": "0.45 eV"}, "hole barrier": {"bar": "missed, with an error of 0.23 eV in a change of contact in spectra, against 0.20 for predicting no change, though it met the bar in devices and, over all the spectra, for a change of channel", "least_change_taken_as_resolved": "0.45 eV"}}, "failed": {"a barrier's change between two contacts, against spectra": "an error in a change of 0.23 eV, against a bar of 0.40 and 0.20 for predicting no change, though it beat that against devices"}}, "limits": "This is an ideal, clean and static contact to an undoped sheet, unlike a metal that is evaporated straight onto one. The free sheet's edges are moved rigidly, which leaves out the contact's screening of the gap and the mixing of their states. Barriers read from transistors can be far lower. Only pure Fe, Co and Ni have spin, and no charge density wave is looked for, though a contact's free top layer can relax into one. A thin slab's work function and the change in its vacuum level swing with its thickness, and the sheet can settle differently on each slab. Here the two slabs' changes are 0.27 eV apart (6.5% of the work function).", "caution": "Some of these results are doubtful; see the notes after them.", "definitions": "The electron barrier is the sheet's conduction edge less the Fermi level, and the hole barrier the Fermi level less its valence edge. The spacing is between the two facing planes of atoms. The work of separation parts the two without letting either relax.", "free_sheet": {"structure": "2H", "lattice_A": [3.17, 3.17], "ionisation_energy_eV": 5.89, "electron_affinity_eV": 3.823}, "values": {"electron_barrier_eV": 0.401, "hole_barrier_eV": 1.665, "work_function_of_slab_underside_eV": 4.217, "vacuum_level_change_on_adding_sheet_eV": 0.048, "rigid_work_of_separation_J_per_m2": 0.698, "spacing_between_outer_planes_A": 2.526}, "cells": [{"contact_thickness": "6 planes", "contact_strains": [0.0232, -0.0351], "area_A2": 104.4, "weight": 0.5, "values": {"electron_barrier_eV": 0.298, "hole_barrier_eV": 1.768, "work_function_of_slab_underside_eV": 4.246, "vacuum_level_change_on_adding_sheet_eV": -0.09, "rigid_work_of_separation_J_per_m2": 0.724, "spacing_between_outer_planes_A": 2.5}, "largest_force_eV_per_A": 0.018, "structure_from_learned_potential": {"cell_A": [[-1.585, 8.235, 0.0], [-12.678, 0.0, 0.0], [0.0, 0.0, 26.824]], "symbols": ["W", "S", "S", "W", "S", "S", "W", "S", "S", "W", "S", "S", "W", "S", "S", "W", "S", "S", "W", "S", "S", "W", "S", "S", "W", "S", "S", "W", "S", "S", "W", "S", "S", "W", "S", "S", "Ag", "Ag", "Ag", "Ag", "Ag", "Ag", "Ag", "Ag", "Ag", "Ag", "Ag", "Ag", "Ag", "Ag", "Ag", "Ag", "Ag", "Ag", "Ag", "Ag", "Ag", "Ag", "Ag", "Ag", "Ag", "Ag", "Ag", "Ag", "Ag", "Ag", "Ag", "Ag", "Ag", "Ag", "Ag", "Ag", "Ag", "Ag", "Ag", "Ag", "Ag", "Ag", "Ag", "Ag", "Ag", "Ag", "Ag", "Ag", "Ag", "Ag", "Ag", "Ag", "Ag", "Ag"], "positions_A": [[-11.21, 7.232, 18.253], [-11.205, 9.062, 19.817], [-11.202, 9.058, 16.686], [-12.788, 9.977, 18.252], [-12.79, 11.804, 19.824], [-12.789, 11.803, 16.684], [-14.371, 12.716, 18.26], [-14.374, 14.548, 19.823], [-14.382, 14.541, 16.686], [-8.034, 7.245, 18.252], [-8.038, 9.07, 19.822], [-8.041, 9.074, 16.683], [-9.62, 9.983, 18.258], [-9.62, 11.813, 19.822], [-9.625, 11.81, 16.686], [-11.208, 12.72, 18.262], [-11.206, 14.557, 19.816], [-11.205, 14.551, 16.697], [-4.866, 7.236, 18.259], [-4.87, 9.067, 19.82], [-4.87, 9.067, 16.685], [-6.456, 9.982, 18.259], [-6.454, 11.816, 19.814], [-6.451, 11.82, 16.688], [-8.042, 12.733, 18.252], [-8.038, 14.558, 19.817], [-8.036, 14.566, 16.682], [-1.699, 7.223, 18.263], [-1.697, 9.06, 19.818], [-1.696, 9.052, 16.694], [-3.285, 9.974, 18.255], [-3.282, 11.804, 19.818], [-3.272, 11.801, 16.683], [-4.863, 12.726, 18.253], [-4.869, 14.551, 19.824], [-4.865, 14.554, 16.689], [-0.006, 0.066, 14.164], [-0.532, 2.81, 14.207], [-4.58, 1.769, 14.2], [-8.63, 0.899, 14.185], [-1.06, 5.558, 14.196], [-5.097, 4.519, 14.166], [-9.161, 3.649, 14.194], [-5.638, 7.258, 14.191], [-9.685, 6.393, 14.143], [-11.98, 7.338, 12.78], [-10.918, 1.855, 12.797], [-2.301, 0.914, 12.792], [-6.337, -0.02, 12.79], [-11.449, 4.589, 12.792], [-2.806, 3.662, 12.792], [-6.871, 2.716, 12.801], [-3.344, 6.406, 12.788], [-7.391, 5.463, 12.784], [-9.685, 6.405, 11.319], [-8.628, 0.915, 11.319], [-12.678, 0.0, 11.319], [-5.635, 7.32, 11.319], [-9.156, 3.66, 11.319], [-13.206, 2.745, 11.319], [-4.578, 1.83, 11.319], [-13.735, 5.49, 11.319], [-5.106, 4.575, 11.319], [-7.396, 5.49, 9.855], [-6.339, 0.0, 9.855], [-11.974, 7.32, 9.855], [-3.346, 6.405, 9.855], [-6.867, 2.745, 9.855], [-10.917, 1.83, 9.855], [-2.289, 0.915, 9.855], [-11.446, 4.575, 9.855], [-2.817, 3.66, 9.855], [-5.106, 4.575, 8.346], [-5.635, 7.32, 8.346], [-9.685, 6.405, 8.346], [-1.056, 5.49, 8.346], [-4.578, 1.83, 8.346], [-8.628, 0.915, 8.346], [0.0, 0.0, 8.346], [-9.156, 3.66, 8.346], [-0.528, 2.745, 8.346], [-2.817, 3.66, 7.0], [-3.346, 6.405, 7.0], [-7.396, 5.49, 7.0], [-11.446, 4.575, 7.0], [-2.289, 0.915, 7.0], [-6.339, 0.0, 7.0], [-11.974, 7.32, 7.0], [-6.867, 2.745, 7.0], [-10.917, 1.83, 7.0]]}, "structure_after_dft": {"cell_A": [[-1.585, 8.235, 0.0], [-12.678, 0.0, 0.0], [0.0, 0.0, 26.824]], "symbols": ["W", "S", "S", "W", "S", "S", "W", "S", "S", "W", "S", "S", "W", "S", "S", "W", "S", "S", "W", "S", "S", "W", "S", "S", "W", "S", "S", "W", "S", "S", "W", "S", "S", "W", "S", "S", "Ag", "Ag", "Ag", "Ag", "Ag", "Ag", "Ag", "Ag", "Ag", "Ag", "Ag", "Ag", "Ag", "Ag", "Ag", "Ag", "Ag", "Ag", "Ag", "Ag", "Ag", "Ag", "Ag", "Ag", "Ag", "Ag", "Ag", "Ag", "Ag", "Ag", "Ag", "Ag", "Ag", "Ag", "Ag", "Ag", "Ag", "Ag", "Ag", "Ag", "Ag", "Ag", "Ag", "Ag", "Ag", "Ag", "Ag", "Ag", "Ag", "Ag", "Ag", "Ag", "Ag", "Ag"], "positions_A": [[-11.211, 7.239, 18.204], [-11.203, 9.07, 19.765], [-11.194, 9.065, 16.627], [-12.782, 9.988, 18.198], [-12.788, 11.804, 19.776], [-12.79, 11.811, 16.626], [-14.37, 12.717, 18.211], [-14.37, 14.55, 19.775], [-14.387, 14.541, 16.637], [-8.03, 7.255, 18.2], [-8.032, 9.074, 19.771], [-8.036, 9.075, 16.621], [-9.614, 9.984, 18.204], [-9.615, 11.816, 19.768], [-9.635, 11.816, 16.632], [-11.21, 12.72, 18.211], [-11.203, 14.565, 19.763], [-11.209, 14.557, 16.647], [-4.86, 7.238, 18.203], [-4.867, 9.071, 19.766], [-4.866, 9.072, 16.629], [-6.454, 9.982, 18.199], [-6.453, 11.821, 19.754], [-6.452, 11.831, 16.628], [-8.043, 12.741, 18.197], [-8.036, 14.564, 19.764], [-8.032, 14.576, 16.622], [-1.699, 7.221, 18.214], [-1.693, 9.068, 19.762], [-1.692, 9.05, 16.638], [-3.283, 9.983, 18.202], [-3.285, 11.809, 19.768], [-3.267, 11.806, 16.624], [-4.859, 12.737, 18.198], [-4.87, 14.552, 19.776], [-4.859, 14.558, 16.626], [-0.002, 0.077, 14.124], [-0.537, 2.818, 14.135], [-4.564, 1.767, 14.123], [-8.662, 0.888, 14.136], [-1.041, 5.565, 14.141], [-5.092, 4.512, 14.122], [-9.13, 3.638, 14.137], [-5.664, 7.251, 14.136], [-9.68, 6.385, 14.118], [-11.98, 7.335, 12.784], [-10.921, 1.856, 12.789], [-2.294, 0.911, 12.792], [-6.352, -0.02, 12.802], [-11.436, 4.588, 12.804], [-2.807, 3.666, 12.788], [-6.864, 2.71, 12.795], [-3.346, 6.409, 12.82], [-7.392, 5.459, 12.786], [-9.685, 6.405, 11.325], [-8.628, 0.915, 11.325], [-12.678, 0.0, 11.325], [-5.635, 7.32, 11.325], [-9.156, 3.66, 11.325], [-13.206, 2.745, 11.325], [-4.578, 1.83, 11.325], [-13.735, 5.49, 11.325], [-5.106, 4.575, 11.325], [-7.396, 5.49, 9.916], [-6.339, 0.0, 9.916], [-11.974, 7.32, 9.916], [-3.346, 6.405, 9.916], [-6.867, 2.745, 9.916], [-10.917, 1.83, 9.916], [-2.289, 0.915, 9.916], [-11.446, 4.575, 9.916], [-2.817, 3.66, 9.916], [-5.106, 4.575, 8.427], [-5.635, 7.32, 8.427], [-9.685, 6.405, 8.427], [-1.056, 5.49, 8.427], [-4.578, 1.83, 8.427], [-8.628, 0.915, 8.427], [0.0, 0.0, 8.427], [-9.156, 3.66, 8.427], [-0.528, 2.745, 8.427], [-2.817, 3.66, 7.113], [-3.346, 6.405, 7.113], [-7.396, 5.49, 7.113], [-11.446, 4.575, 7.113], [-2.289, 0.915, 7.113], [-6.339, 0.0, 7.113], [-11.974, 7.32, 7.113], [-6.867, 2.745, 7.113], [-10.917, 1.83, 7.113]]}}, {"contact_thickness": "7 planes", "contact_strains": [0.0232, -0.0351], "area_A2": 104.4, "weight": 0.5, "values": {"electron_barrier_eV": 0.505, "hole_barrier_eV": 1.561, "work_function_of_slab_underside_eV": 4.188, "vacuum_level_change_on_adding_sheet_eV": 0.185, "rigid_work_of_separation_J_per_m2": 0.672, "spacing_between_outer_planes_A": 2.553}, "largest_force_eV_per_A": 0.009, "structure_from_learned_potential": {"cell_A": [[-1.585, 8.235, 0.0], [-12.678, 0.0, 0.0], [0.0, 0.0, 28.272]], "symbols": ["W", "S", "S", "W", "S", "S", "W", "S", "S", "W", "S", "S", "W", "S", "S", "W", "S", "S", "W", "S", "S", "W", "S", "S", "W", "S", "S", "W", "S", "S", "W", "S", "S", "W", "S", "S", "Ag", "Ag", "Ag", "Ag", "Ag", "Ag", "Ag", "Ag", "Ag", "Ag", "Ag", "Ag", "Ag", "Ag", "Ag", "Ag", "Ag", "Ag", "Ag", "Ag", "Ag", "Ag", "Ag", "Ag", "Ag", "Ag", "Ag", "Ag", "Ag", "Ag", "Ag", "Ag", "Ag", "Ag", "Ag", "Ag", "Ag", "Ag", "Ag", "Ag", "Ag", "Ag", "Ag", "Ag", "Ag", "Ag", "Ag", "Ag", "Ag", "Ag", "Ag", "Ag", "Ag", "Ag", "Ag", "Ag", "Ag", "Ag", "Ag", "Ag", "Ag", "Ag", "Ag"], "positions_A": [[-11.206, 7.233, 19.701], [-11.202, 9.064, 21.265], [-11.199, 9.06, 18.133], [-12.784, 9.979, 19.7], [-12.787, 11.806, 21.271], [-12.785, 11.805, 18.131], [-14.368, 12.718, 19.707], [-14.37, 14.55, 21.27], [-14.378, 14.543, 18.134], [-8.031, 7.246, 19.699], [-8.034, 9.071, 21.269], [-8.037, 9.075, 18.13], [-9.617, 9.984, 19.705], [-9.617, 11.815, 21.269], [-9.622, 11.812, 18.133], [-11.205, 12.722, 19.709], [-11.202, 14.559, 21.264], [-11.202, 14.553, 18.145], [-4.863, 7.238, 19.707], [-4.867, 9.069, 21.268], [-4.867, 9.068, 18.132], [-6.453, 9.984, 19.706], [-6.451, 11.817, 21.261], [-6.447, 11.822, 18.136], [-8.038, 12.734, 19.7], [-8.035, 14.56, 21.264], [-8.032, 14.567, 18.129], [-1.696, 7.225, 19.711], [-1.694, 9.062, 21.265], [-1.692, 9.054, 18.141], [-3.282, 9.976, 19.702], [-3.279, 11.806, 21.265], [-3.268, 11.803, 18.13], [-4.859, 12.728, 19.7], [-4.866, 14.553, 21.272], [-4.862, 14.556, 18.136], [-0.005, 0.067, 15.615], [-0.532, 2.811, 15.657], [-4.58, 1.768, 15.651], [-8.631, 0.9, 15.636], [-1.06, 5.558, 15.647], [-5.098, 4.518, 15.617], [-9.161, 3.649, 15.645], [-5.638, 7.257, 15.642], [-9.685, 6.394, 15.593], [-11.98, 7.338, 14.231], [-10.917, 1.856, 14.246], [-2.3, 0.913, 14.242], [-6.337, -0.021, 14.241], [-11.449, 4.59, 14.242], [-2.807, 3.662, 14.242], [-6.872, 2.715, 14.251], [-3.344, 6.406, 14.241], [-7.391, 5.463, 14.234], [-9.685, 6.405, 12.779], [-8.628, 0.915, 12.779], [-12.678, 0.0, 12.779], [-5.635, 7.32, 12.779], [-9.156, 3.66, 12.779], [-13.206, 2.745, 12.779], [-4.578, 1.83, 12.779], [-13.735, 5.49, 12.779], [-5.106, 4.575, 12.779], [-7.396, 5.49, 11.294], [-6.339, 0.0, 11.294], [-11.974, 7.32, 11.294], [-3.346, 6.405, 11.294], [-6.867, 2.745, 11.294], [-10.917, 1.83, 11.294], [-2.289, 0.915, 11.294], [-11.446, 4.575, 11.294], [-2.817, 3.66, 11.294], [-5.106, 4.575, 9.861], [-5.635, 7.32, 9.861], [-9.685, 6.405, 9.861], [-1.056, 5.49, 9.861], [-4.578, 1.83, 9.861], [-8.628, 0.915, 9.861], [0.0, 0.0, 9.861], [-9.156, 3.66, 9.861], [-0.528, 2.745, 9.861], [-2.817, 3.66, 8.33], [-3.346, 6.405, 8.33], [-7.396, 5.49, 8.33], [-11.446, 4.575, 8.33], [-2.289, 0.915, 8.33], [-6.339, 0.0, 8.33], [-11.974, 7.32, 8.33], [-6.867, 2.745, 8.33], [-10.917, 1.83, 8.33], [-0.528, 2.745, 7.0], [-1.056, 5.49, 7.0], [-5.106, 4.575, 7.0], [-9.156, 3.66, 7.0], [0.0, 0.0, 7.0], [-5.635, 7.32, 7.0], [-9.685, 6.405, 7.0], [-4.578, 1.83, 7.0], [-8.628, 0.915, 7.0]]}, "structure_after_dft": {"cell_A": [[-1.585, 8.235, 0.0], [-12.678, 0.0, 0.0], [0.0, 0.0, 28.272]], "symbols": ["W", "S", "S", "W", "S", "S", "W", "S", "S", "W", "S", "S", "W", "S", "S", "W", "S", "S", "W", "S", "S", "W", "S", "S", "W", "S", "S", "W", "S", "S", "W", "S", "S", "W", "S", "S", "Ag", "Ag", "Ag", "Ag", "Ag", "Ag", "Ag", "Ag", "Ag", "Ag", "Ag", "Ag", "Ag", "Ag", "Ag", "Ag", "Ag", "Ag", "Ag", "Ag", "Ag", "Ag", "Ag", "Ag", "Ag", "Ag", "Ag", "Ag", "Ag", "Ag", "Ag", "Ag", "Ag", "Ag", "Ag", "Ag", "Ag", "Ag", "Ag", "Ag", "Ag", "Ag", "Ag", "Ag", "Ag", "Ag", "Ag", "Ag", "Ag", "Ag", "Ag", "Ag", "Ag", "Ag", "Ag", "Ag", "Ag", "Ag", "Ag", "Ag", "Ag", "Ag", "Ag"], "positions_A": [[-11.208, 7.238, 19.703], [-11.2, 9.069, 21.264], [-11.192, 9.066, 18.128], [-12.782, 9.986, 19.699], [-12.786, 11.805, 21.275], [-12.788, 11.812, 18.126], [-14.368, 12.72, 19.71], [-14.368, 14.552, 21.275], [-14.384, 14.544, 18.134], [-8.029, 7.252, 19.701], [-8.03, 9.073, 21.27], [-8.032, 9.075, 18.123], [-9.612, 9.986, 19.703], [-9.614, 11.816, 21.269], [-9.63, 11.816, 18.13], [-11.206, 12.723, 19.71], [-11.201, 14.564, 21.264], [-11.205, 14.557, 18.144], [-4.858, 7.241, 19.704], [-4.864, 9.071, 21.268], [-4.864, 9.072, 18.13], [-6.45, 9.984, 19.701], [-6.451, 11.821, 21.259], [-6.449, 11.829, 18.129], [-8.039, 12.739, 19.698], [-8.034, 14.564, 21.265], [-8.029, 14.575, 18.125], [-1.695, 7.225, 19.713], [-1.69, 9.068, 21.265], [-1.691, 9.053, 18.137], [-3.28, 9.982, 19.704], [-3.281, 11.81, 21.268], [-3.267, 11.808, 18.126], [-4.859, 12.736, 19.701], [-4.866, 14.554, 21.276], [-4.858, 14.559, 18.128], [-0.006, 0.067, 15.572], [-0.534, 2.813, 15.58], [-4.567, 1.771, 15.568], [-8.653, 0.894, 15.584], [-1.046, 5.558, 15.587], [-5.09, 4.52, 15.573], [-9.134, 3.641, 15.584], [-5.657, 7.26, 15.582], [-9.681, 6.389, 15.568], [-11.979, 7.333, 14.199], [-10.92, 1.852, 14.205], [-2.293, 0.912, 14.205], [-6.349, -0.017, 14.212], [-11.437, 4.587, 14.216], [-2.808, 3.666, 14.204], [-6.864, 2.717, 14.211], [-3.345, 6.408, 14.228], [-7.392, 5.465, 14.201], [-9.685, 6.405, 12.754], [-8.628, 0.915, 12.754], [-12.678, 0.0, 12.754], [-5.635, 7.32, 12.754], [-9.156, 3.66, 12.754], [-13.206, 2.745, 12.754], [-4.578, 1.83, 12.754], [-13.735, 5.49, 12.754], [-5.106, 4.575, 12.754], [-7.396, 5.49, 11.296], [-6.339, 0.0, 11.296], [-11.974, 7.32, 11.296], [-3.346, 6.405, 11.296], [-6.867, 2.745, 11.296], [-10.917, 1.83, 11.296], [-2.289, 0.915, 11.296], [-11.446, 4.575, 11.296], [-2.817, 3.66, 11.296], [-5.106, 4.575, 9.878], [-5.635, 7.32, 9.878], [-9.685, 6.405, 9.878], [-1.056, 5.49, 9.878], [-4.578, 1.83, 9.878], [-8.628, 0.915, 9.878], [0.0, 0.0, 9.878], [-9.156, 3.66, 9.878], [-0.528, 2.745, 9.878], [-2.817, 3.66, 8.376], [-3.346, 6.405, 8.376], [-7.396, 5.49, 8.376], [-11.446, 4.575, 8.376], [-2.289, 0.915, 8.376], [-6.339, 0.0, 8.376], [-11.974, 7.32, 8.376], [-6.867, 2.745, 8.376], [-10.917, 1.83, 8.376], [-0.528, 2.745, 7.048], [-1.056, 5.49, 7.048], [-5.106, 4.575, 7.048], [-9.156, 3.66, 7.048], [0.0, 0.0, 7.048], [-5.635, 7.32, 7.048], [-9.685, 6.405, 7.048], [-4.578, 1.83, 7.048], [-8.628, 0.915, 7.048]]}}], "notes_on_the_results": {"notes": ["some of the sheet's atoms lie about a bond's length from the contact's, so mixed states may lie in its gap"]}, "run_times": ["starting structure from the learned potential PET-MAD, 2 runs (90 to 99 atoms): 30 to 39 s each on 16 vCPUs (Intel Xeon).", "r²SCAN+rVV10 relaxation in our DFT code (90 atoms): 473 s on 16 vCPUs (AMD EPYC).", "r²SCAN+rVV10 single point in our DFT code, 2 runs (90 to 99 atoms): 168 to 412 s each on 60 vCPUs (AMD EPYC).", "r²SCAN+rVV10 single points on the whole and its two parts in our DFT code (90 atoms): 130 s on 16 vCPUs (AMD EPYC).", "r²SCAN+rVV10 relaxation in our DFT code (99 atoms): 402 s on 60 vCPUs (AMD EPYC).", "r²SCAN+rVV10 single points on the whole and its two parts in our DFT code (99 atoms): 215 s on 60 vCPUs (AMD EPYC).", "single point in r²SCAN+rVV10, in our DFT code, 2 runs (54 to 63 atoms): 89 to 144 s each on 16 vCPUs (AMD EPYC, Intel Xeon)."]}